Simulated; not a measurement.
{"formula": "SmOF", "space_group": "R-3m", "property": "point defect", "of": {"defect": "interstitial H"}, "method": {"name": "HSE06 supercell at one k-point, with the atoms held where r²SCAN left them after a search in PBEsol, and corrected for its size", "program": "VASP 6.6.1, with our DFT code for the band gap and the permittivities, and pydefect 0.10.1 for the correction", "known_error": "Hydrogen's levels were 0.09 eV from measured ones on average in eight semiconductors, though in wide gaps it came out deep where a shallow state is also seen."}, "notes": ["Charges from +1 to −1 were calculated, in a supercell of 66 atoms whose images lie 10.3 Å apart. There, at one mean-value k-point, away from Γ, VASP relaxed eleven defect structures with PBEsol, and then, with r²SCAN, the best at each charge that the defect held. A relaxation stops, often at its first step in the second functional, once it is predicted to gain under 4 meV more in the first or 8 meV in the second, and that gain is counted. One that runs out of steps may have up to 50 meV left. The size correction (after Kumagai and Oba) uses a static permittivity of 11.7 to 12.7 by axis.", "Only its likeliest places were calculated, so a lower one may have been missed. Only the nearest neighbours are listed, so longer bonds may be left out.", "The remaining notes are on the crystal's structure and ground state.", "Sm is calculated as trivalent, with its 4f electrons held in the core, so their moment and levels are left out. Its PAW file is pslibrary's, regenerated with an added f projector that was set by agreement with VASP.", "Sm's empty 4f level may really lie below the conduction band, and narrow the gap.", "The gap in r²SCAN is usually too narrow, unless a real 4f level lies inside it."], "caution": "Some of these results are doubtful; see the notes after them.", "values": {"host_band_gap_eV": 6.24, "stable_charges": [1, -1], "transition_levels": [{"charges": "+1/-1", "above_valence_band_eV": 3.72, "below_conduction_band_eV": 2.52}]}, "structure": {"cell": {"a": 3.898, "c": 19.401}, "sites": [["Sm", "6c", 0, 0, 0.2419], ["O", "6c", 0, 0, 0.1215], ["F", "6c", 0, 0, 0.3697]], "relaxed_in": "r²SCAN", "starting_structure": "a calculated one from the Materials Project"}, "ground_state": {"method": "r²SCAN", "program": "our DFT code", "energy_above_hull_meV_per_atom": 0, "magnetic_order_without_4f_moments": "none"}, "notes_on_the_results": {"notes": ["VASP then ran HSE06 on three of the defect's structures and on the perfect cell, with the atoms held. Those are the states that were stable in r²SCAN or might become so, and the hybrid hasn't tested any other charge. The valence-band top is the perfect cell's highest level, moved by r²SCAN's step from its k-point to the true top, and the gap of 6.2 eV is HSE06's by our DFT code. The 4f electrons of Sm are held in the core, so any band edge, level or trapping that they would bring is left out.", "As the Fermi level rises through the gap, the defect's charge goes from +1 to −1. (+1/−1) lies 3.72 eV above the valence-band top and 2.52 eV below the conduction-band bottom. It takes more than one electron at once (negative U), and there the charge 0 lies 1.28 eV higher.", "Counting from the valence-band top, the study from r²SCAN's energies, in the same gap, has (+1/−1) at 3.62 eV.", "At a charge of +1, it has 1 O at 0.98 Å. At a charge of −1, it has 6 O at 2.52 Å, 2 F at 2.58 Å and 6 Sm at 2.59 Å.", "HSE06 often makes so wide a gap too narrow, by a few tenths of an eV or, in the widest, by over 2 eV, so levels may lie further from one edge or both than is given, and one just inside the true gap may be missed."]}, "run_times": {"this_property": ["Our DFT code, r²SCAN single point (6 atoms, 108 k-points): 3 s on 4 vCPUs (Intel Xeon 6975P-C).", "Our DFT code, HSE06 single point with band energies (6 atoms, 64 k-points, bands at 2 k-points): 18 s on 16 vCPUs (Intel Xeon).", "Our DFT code, r²SCAN single point with band energies (6 atoms, 256 k-points, bands at 4 k-points): 9 s on 4 vCPUs (Intel Xeon Platinum 8259CL).", "Our DFT code, r²SCAN DFPT Γ-point phonons, permittivity and Born charges with their ground state (6 atoms, 108 k-points): 70 s on 4 vCPUs (AMD EPYC).", "pydefect, finite-size charge corrections, 13 runs: 2 to 3 s each on 4 vCPUs (AMD EPYC), summing to 31 s.", "Its runs, timed or not, include those on the perfect crystal, and the semilocal search for the defect's structures."]}}